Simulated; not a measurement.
{"material": "amorphous SiO₂/largely crystalline HfO₂ with an oxide layer of 75% P and 25% Nb", "family": "dipole layers between amorphous silica and largely crystalline hafnia", "design": {"dopant": "Nb", "codopant": "P", "share": 75}, "added_cations_1e14_per_cm2": {"Nb": 1.81, "P": 5.44}, "method": "Learned potentials made this structure. NEP89 quenched the two films, and PET-MAD relaxed them, and then, with every mass set to 25 u, melted the middle of the stack at 5000 K, held it at 3200 K for 4.5 ps, cooled it to 1400 K in 9 ps and then to 100 K, and relaxed it. r²SCAN at 500 eV (PAW, Γ point, dipole correction) then relaxed it for up to 12 steps, towards 0.12 eV/Å. Atoms tagged 0 stayed where the potentials put them, and those tagged 2 moved as one body. The undoped stacks' and crystalline oxides' values were calculated beforehand in the DFT code, with the same PAW files. A threshold shift is the vacuum step of a blank, which is the same stack with a layer of HfO₂, less this stack's. Each film's order is measured by the strongest Bragg peak of its outermost 12 cations, which is 1 in a perfect crystal. With only that many atoms, even a glass has a sizeable peak by chance. They are mostly atoms that are held during the melt, so either film can be less ordered nearer the layer. A cell counts only if a chain of bonds to oxygen joins the silica to the hafnia. By our own rule, a bond is within 1.25 times the sum of two covalent radii, or 3.1 Å for Ag, Cd, Hg, Tl, Pb, Bi and Po. This test wasn't applied to the blank's cells, or to those of the check against measurements. In trials with P alone, no chain of bonds joined the silica to the hafnia in 3 of 16 cells. The shift of such a cell is that of two separate faces with the oxide between them, and not of a bonded gate stack.", "check_against_measurements": "This method missed its check: for six elements, differences between mean shifts were 0.32 V off, where 0.25 was allowed and predicting no change gives 0.44. That supports a large change's direction, and not its size. The other quantities are unchecked. No measured shift was compared for Nb. No measured shift was compared for P.", "limits": "There is no silicon channel, gate metal or fixed charge, and the layer was put at the interface by hand. The potentials have no explicit long-range electrostatics. PET-MAD's energies favour large dipoles more than r²SCAN's do, so it probably exaggerates differences between layers. The slab's free faces can set its gap. The melt's height is fixed by an assumed volume for each oxide, which the added thickness mostly repeats.", "zero_of_the_shifts": "The blank only adds HfO₂ to HfO₂, which should shift nothing, yet its vacuum step lies 0.26 ± 0.05 V from that of the stack with no layer, for an unknown cause. So the zero of these shifts is unsure by about that much, and those from the blank were mostly more negative than the measured ones.", "threshold_shift_of_all_cells_V": {"mean": -0.595, "standard_error": 0.086, "cells": 114, "mean_from_the_stack_with_no_layer": -0.318}, "r2SCAN": {"vacuum_step_hafnia_less_silica_eV": -1.857, "slab_gap_eV": 3.89, "highest_filled_state_shares": {"O": 0.95, "Si": 0.02, "Hf": 0.02, "P": 0.01, "Nb": 0.0}, "lowest_empty_state_shares": {"O": 0.33, "Si": 0.0, "Hf": 0.04, "P": 0.02, "Nb": 0.61}, "threshold_shift_V": 0.18, "largest_force_left_eV_per_angstrom": 0.093, "dopants": {"Nb": {"effective_coordination_number": 5.71, "oxygen_bond_angstrom": 1.971, "share_of_its_oxygens_on_Si": 0.25, "share_of_its_oxygens_on_Hf": 0.33}, "P": {"effective_coordination_number": 3.88, "oxygen_bond_angstrom": 1.535, "share_of_its_oxygens_on_Si": 0.14, "share_of_its_oxygens_on_Hf": 0.5}}, "strongest_Bragg_peak_of_the_outermost": {"Hf": 1.0, "Si": 0.53}, "fewest_bonds_to_cut_to_part_the_films": 5, "Si_O_Si_bridges": 45, "oxygens_on_one_Si": 6, "O_O_bonds": 0}, "structure_from_the_learned_potentials": {"cell_angstrom": [10.5, 10.5, 30.0], "elements": "O O O O Si O O Si Si Si O O Si O O O O Si Si O O O O O Si Si O Si O O O O O Si Si Si O Si Si Si Si O O O O O O Si O O O O O O O O O O Si Si Si O O Si O O Si O O O Si O O O Hf O O Hf O O O Hf O O Hf O Hf Hf O O O O Hf Hf Hf O O O Hf Hf O O O O O O O Hf Hf Hf Hf O O Hf Hf O O O O Hf O O Hf Hf O Hf O Hf O O O Hf O O O O O O Hf O O O O O O O O O O O O P P P P O Nb P O O Nb O P O O O O O O O O O", "tags": "0100101111100111011011101001101010000000011100100110101000010000011011102121121212222122211211122112222222111111122211111211211212121212222212111111111111111111111111111111", "positions_angstrom": [[6.782, 2.084, 7.349], [9.273, 8.232, 10.505], [2.41, 1.189, 8.146], [6.141, 0.869, 5.11], [0.931, 5.962, 12.299], [6.708, 7.78, 6.378], [6.93, 6.935, 10.161], [10.381, 1.933, 10.756], [10.377, 4.922, 9.643], [6.255, 8.536, 12.69], [3.364, 3.53, 12.334], [4.824, 8.987, 5.23], [7.979, 6.825, 6.796], [7.817, 1.274, 12.135], [4.619, 6.336, 9.415], [0.951, 5.599, 10.712], [10.348, 5.186, 8.031], [2.39, 0.517, 9.603], [8.444, 7.101, 9.682], [9.706, 1.882, 7.752], [1.118, 0.993, 10.411], [7.832, 8.201, 12.614], [8.993, 5.628, 10.063], [5.014, 4.557, 7.546], [6.383, 0.926, 11.489], [10.426, 5.354, 6.416], [1.465, 5.712, 5.964], [3.85, 5.046, 12.748], [2.202, 9.435, 9.187], [2.702, 5.34, 8.242], [10.456, 3.364, 10.008], [10.083, 3.88, 5.859], [10.3, 2.03, 12.334], [9.359, 0.531, 8.586], [7.016, 2.098, 5.736], [4.957, 0.007, 5.838], [5.346, 5.989, 5.288], [6.513, 0.741, 8.206], [1.21, 9.049, 7.87], [5.143, 7.518, 5.898], [9.977, 2.309, 6.205], [5.183, 7.935, 11.627], [9.748, 9.861, 12.665], [2.503, 5.98, 12.784], [9.336, 6.486, 5.92], [7.905, 10.429, 8.225], [3.537, 1.177, 10.564], [2.366, 6.455, 7.115], [0.948, 1.643, 5.87], [5.973, 10.113, 12.42], [6.233, 0.827, 9.841], [7.331, 5.355, 6.985], [0.018, 7.282, 12.598], [8.602, 1.874, 5.396], [4.089, 3.612, 9.821], [1.222, 7.476, 7.66], [6.362, 3.542, 5.336], [3.753, 7.246, 6.761], [2.174, 0.802, 6.55], [5.471, 6.636, 10.731], [5.979, 4.816, 6.266], [10.334, 9.829, 8.145], [5.356, 10.391, 7.435], [4.13, 4.898, 8.863], [1.809, 9.721, 6.522], [9.509, 2.862, 14.422], [4.07, 2.627, 11.128], [3.577, 0.885, 5.73], [9.2, 1.05, 10.085], [5.459, 2.213, 11.825], [9.382, 8.396, 12.128], [8.545, 7.534, 8.116], [7.565, 5.664, 23.064], [9.55, 4.061, 20.28], [2.313, 6.783, 23.361], [2.32, 7.114, 21.214], [1.086, 4.272, 18.554], [9.315, 1.531, 23.362], [9.239, 9.382, 20.531], [7.563, 8.19, 22.872], [2.68, 6.576, 17.728], [4.063, 4.199, 24.461], [4.055, 2.942, 22.878], [5.814, 8.155, 24.824], [2.313, 1.534, 23.362], [5.772, 2.092, 21.163], [5.815, 6.781, 23.356], [4.062, 9.448, 24.459], [2.316, 5.349, 24.89], [0.343, 6.776, 19.383], [5.62, 4.54, 17.89], [0.56, 8.189, 22.874], [7.524, 8.403, 20.82], [2.282, 0.035, 18.317], [3.84, 3.163, 20.839], [5.816, 5.347, 24.884], [0.561, 2.94, 22.88], [5.945, 9.66, 20.672], [5.745, 0.735, 19.375], [5.814, 1.532, 23.36], [9.314, 2.904, 24.832], [2.311, 8.156, 24.83], [5.813, 0.096, 24.887], [2.314, 0.098, 24.888], [4.063, 0.417, 23.068], [7.563, 2.939, 22.876], [4.132, 5.033, 20.013], [9.001, 5.808, 19.464], [7.768, 2.944, 20.652], [0.612, 2.744, 20.651], [3.826, 8.857, 20.851], [2.021, 4.216, 20.941], [6.021, 0.141, 17.573], [0.563, 9.445, 24.459], [7.564, 9.444, 24.457], [9.314, 0.094, 24.889], [7.175, 4.806, 20.071], [1.862, 9.369, 20.095], [5.818, 7.045, 21.221], [7.158, 1.462, 16.638], [9.151, 6.885, 21.262], [7.564, 0.415, 23.07], [2.178, 5.749, 19.58], [5.762, 6.084, 19.284], [9.313, 8.153, 24.827], [0.334, 8.275, 20.769], [2.412, 1.774, 21.302], [7.565, 4.198, 24.457], [4.125, 7.664, 19.324], [9.313, 5.347, 24.886], [7.501, 7.257, 19.181], [0.564, 4.196, 24.463], [10.202, 0.178, 15.082], [5.813, 2.907, 24.828], [6.827, 5.788, 15.614], [0.564, 0.413, 23.069], [0.566, 5.662, 23.07], [2.312, 2.906, 24.834], [9.316, 6.781, 23.357], [4.055, 8.192, 22.874], [9.362, 1.762, 21.254], [4.063, 5.666, 23.069], [5.152, 7.092, 17.316], [0.557, 9.996, 17.367], [9.236, 5.198, 15.14], [0.251, 4.76, 13.239], [8.537, 5.546, 17.459], [7.352, 2.001, 18.95], [10.362, 1.914, 16.833], [3.302, 3.899, 17.174], [2.555, 1.439, 16.905], [10.081, 0.385, 16.592], [10.282, 4.124, 14.565], [3.803, 7.617, 17.728], [8.048, 4.933, 16.17], [7.658, 0.997, 14.761], [1.483, 2.935, 17.25], [6.193, 6.049, 14.143], [5.881, 7.611, 14.081], [4.47, 2.522, 18.9], [9.112, 1.012, 13.512], [7.746, 3.486, 16.287], [4.693, 3.39, 17.552], [1.262, 1.755, 19.002], [4.969, 5.395, 11.642], [4.754, 5.346, 14.149], [3.864, 0.049, 19.649], [0.938, 4.006, 15.556], [3.317, 8.984, 17.303], [5.309, 2.482, 16.524], [8.681, 0.156, 17.126], [7.137, 5.558, 13.141]]}, "structure_after_r2SCAN": {"cell_angstrom": [10.5, 10.5, 30.0], "elements": "O O O O Si O O Si Si Si O O Si O O O O Si Si O O O O O Si Si O Si O O O O O Si Si Si O Si Si Si Si O O O O O O Si O O O O O O O O O O Si Si Si O O Si O O Si O O O Si O O O Hf O O Hf O O O Hf O O Hf O Hf Hf O O O O Hf Hf Hf O O O Hf Hf O O O O O O O Hf Hf Hf Hf O O Hf Hf O O O O Hf O O Hf Hf O Hf O Hf O O O Hf O O O O O O Hf O O O O O O O O O O O O P P P P O Nb P O O Nb O P O O O O O O O O O", "tags": "0100101111100111011011101001101010000000011100100110101000010000011011102121121212222122211211122112222222111111122211111211211212121212222212111111111111111111111111111111", "positions_angstrom": [[6.782, 2.084, 7.349], [9.118, 8.378, 10.478], [2.41, 1.189, 8.146], [6.141, 0.869, 5.11], [0.786, 6.182, 12.202], [6.708, 7.78, 6.378], [6.9, 6.891, 10.167], [10.363, 1.994, 10.756], [10.375, 4.991, 9.638], [6.12, 8.7, 12.55], [3.234, 3.657, 12.313], [4.824, 8.987, 5.23], [7.979, 6.825, 6.796], [7.724, 1.486, 12.028], [4.634, 6.373, 9.298], [0.941, 5.778, 10.634], [10.348, 5.186, 8.031], [2.36, 0.538, 9.614], [8.397, 7.149, 9.688], [9.706, 1.882, 7.752], [1.086, 1.029, 10.416], [7.686, 8.311, 12.58], [9.004, 5.704, 10.086], [5.014, 4.557, 7.546], [6.286, 1.076, 11.444], [10.426, 5.354, 6.416], [1.465, 5.712, 5.964], [3.644, 5.196, 12.721], [2.18, 9.452, 9.205], [2.702, 5.34, 8.242], [10.486, 3.444, 10.046], [10.083, 3.88, 5.859], [10.266, 2.122, 12.341], [9.359, 0.531, 8.586], [7.016, 2.098, 5.736], [4.957, 0.007, 5.838], [5.346, 5.989, 5.288], [6.513, 0.741, 8.206], [1.21, 9.049, 7.87], [5.143, 7.518, 5.898], [9.977, 2.309, 6.205], [5.144, 8.177, 11.361], [9.515, 10.036, 12.711], [2.298, 6.112, 12.818], [9.336, 6.486, 5.92], [7.905, 10.429, 8.225], [3.478, 1.236, 10.596], [2.366, 6.455, 7.115], [0.948, 1.643, 5.87], [5.882, 10.287, 12.389], [6.173, 0.907, 9.811], [7.331, 5.355, 6.985], [-0.066, 7.531, 12.514], [8.602, 1.874, 5.396], [4.05, 3.65, 9.838], [1.222, 7.476, 7.66], [6.362, 3.542, 5.336], [3.753, 7.246, 6.761], [2.174, 0.802, 6.55], [5.386, 6.762, 10.64], [5.979, 4.816, 6.266], [10.334, 9.829, 8.145], [5.356, 10.391, 7.435], [4.13, 4.898, 8.863], [1.809, 9.721, 6.522], [9.164, 3.218, 14.237], [3.96, 2.706, 11.155], [3.577, 0.885, 5.73], [9.194, 1.1, 10.073], [5.367, 2.349, 11.827], [9.226, 8.585, 12.098], [8.545, 7.534, 8.116], [7.154, 6.438, 22.887], [9.173, 4.769, 20.016], [1.902, 7.557, 23.184], [1.936, 7.795, 21.05], [0.799, 4.932, 18.331], [8.904, 2.305, 23.185], [8.887, 10.096, 20.37], [7.152, 8.964, 22.695], [2.276, 7.231, 17.457], [3.652, 4.973, 24.284], [3.644, 3.716, 22.701], [5.402, 8.929, 24.647], [1.902, 2.308, 23.185], [5.37, 2.84, 21.006], [5.404, 7.555, 23.179], [3.651, 10.222, 24.282], [1.905, 6.123, 24.714], [-0.018, 7.475, 19.214], [5.291, 5.19, 17.722], [0.149, 8.963, 22.698], [7.184, 9.115, 20.624], [1.983, 0.691, 18.199], [3.454, 3.871, 20.656], [5.405, 6.121, 24.708], [0.15, 3.714, 22.703], [5.636, 10.395, 20.525], [5.401, 1.45, 19.224], [5.403, 2.306, 23.184], [8.903, 3.678, 24.656], [1.9, 8.93, 24.653], [5.402, 0.87, 24.71], [1.903, 0.872, 24.712], [3.652, 1.191, 22.892], [7.152, 3.713, 22.7], [3.767, 5.71, 19.811], [8.634, 6.534, 19.272], [7.384, 3.694, 20.482], [0.234, 3.472, 20.444], [3.56, 9.476, 20.663], [1.627, 4.947, 20.748], [5.672, 0.751, 17.46], [0.152, 10.219, 24.282], [7.153, 10.218, 24.281], [8.903, 0.868, 24.712], [6.801, 5.561, 19.909], [1.543, 10.049, 19.975], [5.34, 7.846, 21.007], [6.832, 1.977, 16.435], [8.759, 7.609, 21.083], [7.153, 1.189, 22.894], [1.814, 6.453, 19.37], [5.373, 6.778, 19.052], [8.902, 8.927, 24.65], [-0.008, 8.992, 20.586], [2.013, 2.509, 21.128], [7.154, 4.972, 24.28], [3.684, 8.276, 19.092], [8.901, 6.121, 24.71], [7.113, 7.96, 18.977], [0.153, 4.97, 24.287], [9.922, 0.563, 15.115], [5.401, 3.681, 24.652], [6.583, 6.17, 15.497], [0.153, 1.187, 22.892], [0.154, 6.436, 22.894], [1.901, 3.68, 24.657], [8.904, 7.555, 23.18], [3.644, 8.966, 22.698], [8.98, 2.525, 21.085], [3.651, 6.44, 22.893], [4.758, 7.74, 17.088], [0.202, 10.573, 17.441], [8.988, 5.59, 14.963], [-0.074, 5.012, 13.009], [8.308, 6.138, 17.275], [6.998, 2.685, 18.841], [10.089, 2.456, 16.7], [3.004, 4.521, 16.919], [2.285, 2.036, 16.753], [9.767, 0.935, 16.591], [9.964, 4.46, 14.365], [3.4, 8.263, 17.484], [7.844, 5.395, 16.05], [7.394, 1.354, 14.65], [1.207, 3.533, 17.08], [5.949, 6.254, 14.017], [5.594, 7.792, 13.874], [4.113, 3.187, 18.707], [8.93, 1.254, 13.463], [7.588, 3.952, 16.276], [4.383, 4.03, 17.353], [0.975, 2.444, 18.837], [4.707, 5.655, 11.613], [4.545, 5.511, 14.114], [3.543, 0.699, 19.516], [0.658, 4.4, 15.316], [2.951, 9.65, 17.103], [5.05, 3.126, 16.35], [8.356, 0.787, 17.124], [6.897, 5.698, 13.058]]}, "notes_on_the_results": {"note": "This is one small cell. Its step scatters from cell to cell by 0.6 to 1.2 V, depending on the layer, so only the mean of many is a prediction. A state's shares are as the DFT code divides it among the atoms, and another division would give other shares. In 30 of the 114 cells in the mean, cutting 3 bonds or fewer would part the two films. The other 84 have a mean shift of −0.62 ± 0.10 V."}, "run_times": ["melt and quench of 2 cells with the learned potential PET-MAD, 64 runs (172 atoms): 2,128 to 6,033 s each on 4 vCPUs (AMD EPYC, Intel Xeon).", "r²SCAN relaxation, 127 runs (172 atoms): 105 to 955 s each on 16 vCPUs (AMD EPYC, Intel Xeon).", "HSE06 single point, 3 runs (172 atoms): 422 to 523 s each on 16 vCPUs (AMD EPYC, Intel Xeon)."]}